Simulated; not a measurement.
{"formula": "Au4InSnSb2", "space_group": "I4/mmm", "property": "Mössbauer parameters", "of": {"nucleus": "119Sn"}, "method": {"name": "r²SCAN", "program": "dft", "known_error": "In our tests its isomer shifts missed 27 measured ones by 0.12 mm/s on average, and its splittings were typically a quarter off, and too large for tin(II)."}, "notes": ["The parameters are for atoms at rest. Velocities are for the γ ray of 23.87 keV. The splitting has the sign of eQVzz, for the excited level's tabulated quadrupole moment Q of −132 mb (Stone, IAEA, INDC(NDS)-0833, 2021).", "The isomer shift is against CaSnO₃ or SnO₂, from the density at the nucleus by a straight line that is fitted to the measured shifts of 27 sites. How well it ranks similar crystals hasn't been tested.", "Spin–orbit coupling is left out, which can move the gradients at and beside Au, In, Sn and Sb. In our tests it moved some heavy elements' by next to nothing, and Bi's in Bi₂Se₃ by over half."], "structure": {"cell": {"a": 5.676, "c": 11.46}, "sites": [["Au", "4c", 0, 0.5, 0], ["Au", "4e", 0, 0, 0.2492], ["In", "2a", 0, 0, 0], ["Sn", "2b", 0, 0, 0.5], ["Sb", "4d", 0, 0.5, 0.25]], "relaxed_in": "r²SCAN", "starting_structure": "a calculated one from the Alexandria database"}, "values": {"sites": {"Sn": {"isomer_shift_mm_per_s": 2.42, "quadrupole_splitting_mm_per_s": -0.78, "Vzz_1e21_V_per_m2": 9.44, "asymmetry": 0, "Vzz_axis": "along c (towards a neighbouring Au)"}}}, "ground_state": {"method": "r²SCAN", "program": "dft", "energy_above_hull_meV_per_atom": 39, "magnetic_order": "none"}, "notes_on_the_results": {"notes": ["By Löwdin's projections, Sn's valence shell holds 1.73 s and 2.53 p electrons, of which the p orbital along the axis of Vzz holds 0.78 electrons, and the two across it 0.88 each on average. These counts move charge from anions to cations, so they compare only between sites with like neighbours, and to about 0.03 electron. In our tests an imbalance of under 0.2 electron followed the gradient poorly. In a few test crystals an s electron was worth about +3.6 mm/s of shift, and a p electron −0.4.", "The remaining notes are on the crystal's structure and ground state.", "The crystal's relaxation began in space group Fmmm with 8 atoms in the primitive cell, and ended within 0.03 Å of the higher symmetry of space group I4/mmm."]}, "run_times": {"this_property": ["r²SCAN single point with electric field gradients, 2 runs (8 atoms): 11 s (1,024 k-points) and 18 s (2,000 k-points) on 16 vCPUs (AMD EPYC).", "r²SCAN single point (8 atoms, 432 k-points): 30 s on 4 vCPUs (AMD EPYC).", "Together these used 9.7 vCPU-minutes."]}}